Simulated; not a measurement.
{"material": "amorphous SiO₂/largely crystalline HfO₂ with an oxide layer of 50% Al and 50% P", "family": "dipole layers between amorphous silica and largely crystalline hafnia", "design": {"dopant": "P", "codopant": "Al", "share": 50}, "added_cations_1e14_per_cm2": {"Al": 3.63, "P": 3.63}, "method": "Learned potentials made this structure. NEP89 quenched the two films, and PET-MAD relaxed them, and then, with every mass set to 25 u, melted the middle of the stack at 5000 K, held it at 3200 K for 4.5 ps, cooled it to 1400 K in 9 ps and then to 100 K, and relaxed it. r²SCAN at 500 eV (PAW, Γ point, dipole correction) then relaxed it for up to 12 steps, towards 0.12 eV/Å. Atoms tagged 0 stayed where the potentials put them, and those tagged 2 moved as one body. The undoped stacks' and crystalline oxides' values were calculated beforehand in the DFT code, with the same PAW files. A threshold shift is the vacuum step of a blank, which is the same stack with a layer of HfO₂, less this stack's. In trials with P alone, no chain of bonds joined the silica to the hafnia in 3 of 16 cells. The shift of such a cell is that of two separate faces with the oxide between them, and not of a bonded gate stack.", "check_against_measurements": "This method missed its check: for six elements, differences between mean shifts were 0.32 V off, where 0.25 was allowed and predicting no change gives 0.44. That supports a large change's direction, and not its size. The other quantities are unchecked. Measured with Al alone, in other stacks: +40 mV for each 10¹⁴/cm² (Suarez-Segovia et al., IEEE Electron Device Letters), and +0.12 V for 0.56 nm of its oxide (Zheng et al., IEEE Transactions on Electron Devices, 2022). No measured shift was compared for P.", "limits": "There is no silicon channel, gate metal or fixed charge, and the layer was put at the interface by hand. The potentials have no explicit long-range electrostatics. PET-MAD's energies favour large dipoles more than r²SCAN's do, so it probably exaggerates differences between layers. The slab's free faces can set its gap. The melt's height is fixed by an assumed volume for each oxide, which the added thickness mostly repeats.", "note": "This is one small glass. Its step scatters from glass to glass by 0.6 to 1.2 V, depending on the layer, so only the mean of many is a prediction. A state's shares are as the DFT code divides it among the atoms, and another division would give other shares.", "zero_of_the_shifts": "The blank only adds HfO₂ to HfO₂, which should shift nothing, yet its vacuum step lies 0.26 ± 0.05 V from that of the stack with no layer, for an unknown cause. So the zero of these shifts is unsure by about that much, and those from the blank were mostly more negative than the measured ones. This layer's mean shift is negative from the blank and positive from the stack with no layer, so the calculation doesn't show which way it moves a threshold.", "threshold_shift_of_all_cells_V": {"mean": -0.025, "standard_error": 0.11, "cells": 124, "mean_from_the_stack_with_no_layer": 0.246}, "r2SCAN": {"vacuum_step_hafnia_less_silica_eV": -2.658, "slab_gap_eV": 3.635, "highest_filled_state_shares": {"O": 0.96, "Si": 0.0, "Hf": 0.02, "P": 0.01, "Al": 0.01}, "lowest_empty_state_shares": {"O": 0.39, "Si": 0.0, "Hf": 0.61, "P": 0.0, "Al": 0.0}, "threshold_shift_V": 1.269, "largest_force_left_eV_per_angstrom": 0.1, "dopants": {"Al": {"effective_coordination_number": 4.12, "oxygen_bond_angstrom": 1.808, "share_of_its_oxygens_on_Si": 0.18, "share_of_its_oxygens_on_Hf": 0.47}, "P": {"effective_coordination_number": 3.99, "oxygen_bond_angstrom": 1.548, "share_of_its_oxygens_on_Si": 0.0, "share_of_its_oxygens_on_Hf": 0.56}}, "Si_O_Si_bridges": 46, "oxygens_on_one_Si": 4, "O_O_bonds": 0}, "structure_from_the_learned_potentials": {"cell_angstrom": [10.5, 10.5, 29.0], "elements": "O O O Si O O Si Si O O O O O O Si O O Si Si O O O Si O O Si Si Si Si O O O Si Si O O O O O O O O O Si O Si O O O O O O Si Si Si O Si O Si O Si O O Si O Si Si O O O O O O O Hf O O O Hf O O O Hf O O O O Hf Hf Hf O Hf Hf Hf O Hf Hf O Hf O Hf Hf O O O Hf Hf O O O O O Hf O O O Hf O O O Hf Hf O Hf O Hf Hf O O O O O O O O O Hf O O O O O O O O O O O O O O P Al O O O O O O Al Al Al P O P P O O", "tags": "001010111011001110000110000011110101011110001100110011000111111100001100212122211211121222112121112111212212211112122212222121111112221122221212111111111111111111111111", "positions_angstrom": [[1.993, 1.491, 8.602], [4.124, 2.274, 7.205], [2.057, 8.555, 11.857], [9.264, 4.665, 5.681], [8.704, 9.167, 9.912], [5.684, 2.677, 5.174], [4.961, 10.25, 9.267], [3.567, 3.85, 11.081], [8.145, 1.17, 9.639], [8.797, 4.752, 7.236], [7.295, 8.029, 11.79], [0.796, 5.695, 9.382], [2.145, 7.383, 7.665], [10.11, 0.345, 8.358], [6.246, 5.174, 10.334], [9.869, 8.966, 12.112], [3.46, 3.367, 9.541], [0.971, 0.713, 7.595], [4.201, 2.12, 5.599], [4.209, 0.537, 5.237], [8.827, 8.846, 5.691], [3.568, 2.748, 12.248], [8.696, 10.39, 8.888], [0.707, 1.694, 6.312], [6.186, 9.282, 5.67], [2.077, 8.446, 6.433], [9.853, 7.606, 6.0], [4.667, 9.713, 6.058], [4.313, 2.406, 13.645], [4.648, 8.391, 11.827], [7.663, 5.132, 11.149], [6.542, 4.508, 8.872], [0.854, 7.152, 8.63], [8.63, 3.833, 10.979], [7.365, 2.613, 7.305], [5.039, 4.51, 11.168], [4.688, 10.034, 7.647], [3.552, 9.95, 10.025], [0.354, 6.58, 11.789], [0.698, 8.267, 9.784], [3.314, 0.103, 12.596], [10.065, 7.369, 7.627], [2.804, 2.816, 5.026], [7.881, 3.848, 8.222], [5.641, 1.08, 10.079], [7.106, 1.261, 10.848], [1.689, 9.894, 7.037], [1.978, 3.761, 7.303], [10.152, 4.143, 11.463], [5.778, 6.674, 10.101], [3.549, 8.567, 5.757], [7.71, 10.076, 7.694], [3.393, 9.406, 11.563], [0.768, 5.253, 10.973], [2.926, 2.761, 8.172], [8.186, 3.61, 5.008], [1.425, 3.113, 5.918], [6.02, 9.115, 9.701], [8.382, 9.193, 11.502], [7.562, 0.074, 11.9], [5.923, 8.043, 10.91], [7.625, 2.652, 11.553], [5.74, 1.706, 13.445], [0.59, 8.13, 11.408], [9.304, 6.249, 5.264], [7.235, 2.443, 5.682], [7.643, 9.903, 6.083], [7.726, 0.898, 5.392], [8.898, 3.542, 9.412], [2.265, 4.782, 11.356], [0.268, 4.088, 5.348], [0.856, 7.983, 5.449], [8.244, 4.865, 23.94], [3.993, 8.322, 20.387], [1.7, 3.112, 23.564], [10.128, 1.688, 16.286], [8.241, 1.365, 23.935], [0.228, 10.113, 22.178], [9.614, 8.362, 22.465], [9.481, 8.637, 20.416], [6.392, 6.476, 18.395], [0.226, 3.114, 22.176], [5.495, 8.419, 18.561], [1.326, 8.48, 19.475], [3.868, 7.215, 18.228], [2.951, 10.12, 21.98], [1.518, 7.976, 16.573], [1.7, 10.113, 23.566], [1.7, 6.611, 23.559], [6.951, 6.612, 23.567], [4.336, 4.874, 17.105], [2.614, 3.01, 19.73], [4.366, 8.365, 22.462], [2.843, 10.089, 19.903], [2.994, 8.365, 23.932], [7.944, 10.227, 19.921], [2.784, 6.427, 19.816], [6.727, 4.886, 20.212], [6.947, 3.112, 23.564], [9.341, 1.269, 20.192], [10.378, 1.574, 18.325], [7.744, 3.155, 19.896], [0.551, 1.364, 23.992], [1.945, 4.712, 15.762], [2.994, 4.862, 23.93], [9.614, 1.363, 22.464], [3.342, 3.332, 16.154], [5.803, 8.366, 23.992], [5.476, 3.112, 22.174], [6.752, 1.388, 20.177], [4.017, 1.368, 20.317], [2.844, 7.189, 14.736], [5.362, 1.315, 18.516], [2.953, 6.614, 21.976], [9.882, 9.783, 18.363], [5.479, 6.614, 22.178], [4.362, 1.362, 22.464], [0.553, 4.866, 23.99], [6.938, 8.355, 20.094], [8.202, 10.113, 21.981], [6.949, 10.113, 23.564], [9.612, 4.863, 22.465], [8.244, 8.363, 23.938], [2.994, 6.407, 16.625], [0.553, 8.36, 23.991], [0.043, 4.857, 18.571], [7.826, 6.522, 19.873], [9.05, 1.373, 13.955], [1.738, 5.955, 18.153], [1.575, 4.733, 20.244], [6.199, 3.218, 18.458], [8.201, 6.613, 21.982], [0.229, 6.612, 22.17], [5.802, 4.863, 23.989], [4.114, 10.057, 18.447], [6.722, 10.196, 18.386], [4.365, 4.863, 22.46], [5.8, 1.362, 23.991], [2.947, 3.108, 21.977], [2.993, 1.364, 23.94], [4.105, 4.841, 19.921], [8.198, 3.116, 21.98], [1.52, 1.09, 19.547], [5.48, 10.114, 22.171], [10.011, 3.639, 14.656], [3.125, 1.673, 14.678], [9.869, 5.226, 16.825], [9.728, 7.159, 18.618], [1.168, 3.152, 18.215], [9.13, 3.121, 18.462], [9.272, 4.991, 20.24], [10.32, 8.492, 19.1], [5.478, 4.876, 18.618], [1.448, 9.317, 14.451], [7.806, 2.518, 15.564], [5.381, 0.841, 16.488], [4.515, 3.687, 14.63], [0.373, 6.863, 14.632], [4.234, 9.701, 15.001], [2.855, 10.43, 14.24], [7.225, 1.286, 14.276], [0.216, 5.151, 15.343], [1.48, 7.889, 15.036], [6.779, 10.164, 14.851], [9.291, 2.355, 15.136], [5.538, 9.981, 15.734], [3.652, 2.474, 18.008], [5.737, 8.701, 16.573]]}, "structure_after_r2SCAN": {"cell_angstrom": [10.5, 10.5, 29.0], "elements": "O O O Si O O Si Si O O O O O O Si O O Si Si O O O Si O O Si Si Si Si O O O Si Si O O O O O O O O O Si O Si O O O O O O Si Si Si O Si O Si O Si O O Si O Si Si O O O O O O O Hf O O O Hf O O O Hf O O O O Hf Hf Hf O Hf Hf Hf O Hf Hf O Hf O Hf Hf O O O Hf Hf O O O O O Hf O O O Hf O O O Hf Hf O Hf O Hf Hf O O O O O O O O O Hf O O O O O O O O O O O O O O P Al O O O O O O Al Al Al P O P P O O", "tags": "001010111011001110000110000011110101011110001100110011000111111100001100212122211211121222112121112111212212211112122212222121111112221122221212111111111111111111111111", "positions_angstrom": [[1.993, 1.491, 8.602], [4.124, 2.274, 7.205], [2.072, 8.612, 11.888], [9.264, 4.665, 5.681], [8.722, 9.167, 9.92], [5.684, 2.677, 5.174], [4.979, 10.263, 9.27], [3.598, 3.838, 11.093], [8.158, 1.16, 9.647], [8.797, 4.752, 7.236], [7.313, 8.039, 11.796], [0.792, 5.697, 9.388], [2.145, 7.383, 7.665], [10.11, 0.345, 8.358], [6.263, 5.19, 10.323], [9.892, 8.945, 12.127], [3.475, 3.316, 9.566], [0.971, 0.713, 7.595], [4.201, 2.12, 5.599], [4.209, 0.537, 5.237], [8.827, 8.846, 5.691], [3.64, 2.823, 12.349], [8.7, 10.384, 8.885], [0.707, 1.694, 6.312], [6.186, 9.282, 5.67], [2.077, 8.446, 6.433], [9.853, 7.606, 6.0], [4.667, 9.713, 6.058], [4.387, 2.516, 13.75], [4.67, 8.412, 11.843], [7.677, 5.134, 11.134], [6.552, 4.534, 8.86], [0.854, 7.152, 8.63], [8.644, 3.835, 10.977], [7.365, 2.613, 7.305], [5.064, 4.509, 11.147], [4.688, 10.034, 7.647], [3.578, 9.982, 10.056], [0.431, 6.578, 11.816], [0.725, 8.259, 9.797], [3.395, 0.124, 12.655], [10.065, 7.369, 7.627], [2.804, 2.816, 5.026], [7.881, 3.848, 8.222], [5.669, 1.08, 10.108], [7.143, 1.257, 10.868], [1.689, 9.894, 7.037], [1.978, 3.761, 7.303], [10.165, 4.15, 11.462], [5.784, 6.689, 10.119], [3.549, 8.567, 5.757], [7.71, 10.076, 7.694], [3.424, 9.441, 11.594], [0.79, 5.249, 10.974], [2.926, 2.761, 8.172], [8.186, 3.61, 5.008], [1.425, 3.113, 5.918], [6.034, 9.124, 9.707], [8.411, 9.191, 11.51], [7.616, 0.082, 11.929], [5.94, 8.059, 10.92], [7.669, 2.644, 11.58], [5.812, 1.795, 13.577], [0.627, 8.131, 11.418], [9.304, 6.249, 5.264], [7.235, 2.443, 5.682], [7.643, 9.903, 6.083], [7.726, 0.898, 5.392], [8.893, 3.528, 9.414], [2.285, 4.76, 11.348], [0.268, 4.088, 5.348], [0.856, 7.983, 5.449], [8.162, 4.999, 24.237], [3.909, 8.444, 20.684], [1.618, 3.246, 23.861], [10.075, 1.794, 16.556], [8.16, 1.499, 24.233], [0.146, 10.247, 22.476], [9.533, 8.496, 22.762], [9.416, 8.714, 20.706], [6.383, 6.607, 18.674], [0.144, 3.248, 22.474], [5.465, 8.554, 18.82], [1.262, 8.609, 19.752], [3.881, 7.301, 18.508], [2.869, 10.254, 22.278], [1.564, 8.043, 16.749], [1.618, 10.247, 23.863], [1.619, 6.745, 23.857], [6.869, 6.746, 23.865], [4.422, 4.956, 17.337], [2.563, 3.156, 19.991], [4.285, 8.499, 22.759], [2.776, 10.224, 20.197], [2.913, 8.499, 24.229], [7.896, 10.37, 20.206], [2.749, 6.557, 20.089], [6.671, 5.025, 20.507], [6.865, 3.246, 23.862], [9.275, 1.437, 20.489], [10.324, 1.732, 18.587], [7.704, 3.288, 20.188], [0.47, 1.498, 24.289], [2.066, 4.729, 16.017], [2.913, 4.996, 24.227], [9.532, 1.497, 22.762], [3.511, 3.391, 16.322], [5.721, 8.5, 24.29], [5.394, 3.246, 22.471], [6.696, 1.516, 20.49], [3.947, 1.507, 20.615], [3.035, 7.257, 15.021], [5.301, 1.45, 18.832], [2.871, 6.748, 22.273], [9.802, 9.909, 18.68], [5.397, 6.748, 22.475], [4.28, 1.496, 22.762], [0.472, 5.0, 24.287], [6.877, 8.502, 20.371], [8.12, 10.247, 22.278], [6.868, 10.247, 23.861], [9.53, 4.997, 22.762], [8.163, 8.497, 24.235], [3.044, 6.456, 16.898], [0.472, 8.494, 24.288], [0.005, 5.013, 18.814], [7.776, 6.657, 20.175], [9.113, 1.448, 14.177], [1.754, 6.054, 18.416], [1.526, 4.887, 20.533], [6.172, 3.336, 18.761], [8.119, 6.747, 22.279], [0.147, 6.746, 22.468], [5.72, 4.997, 24.286], [4.074, 10.178, 18.766], [6.686, 10.36, 18.674], [4.284, 4.997, 22.757], [5.719, 1.496, 24.288], [2.866, 3.242, 22.274], [2.911, 1.498, 24.237], [4.063, 4.96, 20.175], [8.116, 3.25, 22.277], [1.467, 1.206, 19.802], [5.399, 10.248, 22.469], [10.14, 3.692, 14.873], [3.214, 1.76, 14.775], [9.993, 5.336, 17.013], [9.7, 7.276, 18.88], [1.096, 3.288, 18.538], [9.072, 3.274, 18.729], [9.21, 5.131, 20.522], [10.257, 8.612, 19.386], [5.463, 5.005, 18.9], [1.623, 9.34, 14.583], [7.842, 2.717, 15.675], [5.278, 1.0, 16.781], [4.603, 3.786, 14.756], [0.584, 6.874, 14.768], [4.359, 9.857, 15.133], [2.982, 10.505, 14.308], [7.285, 1.435, 14.437], [0.351, 5.205, 15.534], [1.64, 7.937, 15.214], [6.863, 10.402, 15.22], [9.333, 2.461, 15.336], [5.564, 10.171, 15.997], [3.609, 2.604, 18.275], [5.713, 8.898, 16.858]]}, "run_times": ["melt and quench of 2 cells with the learned potential PET-MAD, 64 runs (168 atoms): 2,604 to 7,128 s each on 4 vCPUs (AMD EPYC, Intel Xeon).", "r²SCAN relaxation, 127 runs (168 atoms): 114 to 1,436 s each on 16 vCPUs (AMD EPYC, Intel Xeon).", "HSE06 single point, 4 runs (168 atoms): 409 to 771 s each on 16 vCPUs (AMD EPYC, Intel Xeon)."]}